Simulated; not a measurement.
{"formula": "AcCoTcO6", "space_group": "P312", "property": "relaxed structure and formation energy", "method": {"name": "r²SCAN+U (U = 2.3 eV on Co)", "program": "dft", "known_error": "On oxides and halides with a U in our tests, it missed measured formation enthalpies by 0.03 eV per atom and volumes by 1% on average."}, "notes": ["A learned potential took the relaxation's first steps, and DFT finished it. No distortion of lower symmetry was looked for, except any that an order of spins or orbitals brings, so the crystal may be unstable against one.", "The values with spin–orbit coupling rest on a further run, with no atom moved and the spins started along c. All the others leave it out.", "The hull is built from a list of measured and predicted phases of these elements, in the same method. Most of those were relaxed by a learned potential and then loosely by DFT, which in a few left the potential's cell as it was.", "The energies of the metals with a U, and of O₂, F₂ and Cl₂, each have a shift that is fitted to measured formation enthalpies.", "The density takes Tc's mass number as 98.", "Our list of phases has no other structure of this formula, so none was compared.", "Technetium and actinium have no stable isotopes, so this crystal is radioactive.", "Its gap is called direct or indirect in the zone of the magnetic cell, which is twice as large as the crystal's primitive cell and folds its bands.", "r²SCAN+U can choose the wrong magnetic order, or give one to a crystal that really has none."], "caution": "Some of these results are doubtful; see the notes after them.", "structure": {"cell": {"a": 5.083, "c": 5.288}, "sites": [["Co", "1a", 0, 0, 0], ["Ac", "1d", "1/3", "2/3", 0.5], ["Tc", "1e", "2/3", "1/3", 0], ["O", "6l", 0.3307, 0.0541, 0.7981]], "relaxed_in": "r²SCAN+U (U = 2.3 eV on Co)", "before_relaxation": {"source": "a calculated one from the Alexandria database", "space_group": "P312", "cell": {"a": 5.142, "c": 5.291}, "sites": [["Co", "1a", 0, 0, 0], ["Ac", "1d", "1/3", "2/3", 0.5], ["Tc", "1e", "2/3", "1/3", 0], ["O", "6l", 0.3295, 0.0521, 0.7964]]}}, "values": {"formation_energy_eV_per_atom": -2.153, "energy_above_hull_meV_per_atom": 55, "band_gap_eV": 0.65, "gap_is_direct": false, "least_direct_gap_eV": 0.7, "density_g_per_cm3": 6.73, "volume_Å3_per_atom": 13.15, "magnetic_order": "antiferromagnetic", "kind_of_order_is_decided_in_this_method": true, "net_moment_μB_per_formula_unit": 0.0, "formation_energy_with_spin_orbit_eV_per_atom": -2.152, "band_gap_with_spin_orbit_eV": 0.61, "dimensions_of_bonding": 3, "is_polar": false, "nearest_neighbours_Å": {"Co–O": 1.89, "Tc–O": 1.91, "Ac–O": 2.53}, "neighbours": {"Co": "6 O at 1.89 Å [CoO₆ octahedron, angles 79 to 100°]", "Ac": "6 O at 2.53 Å [AcO₆ octahedron, angles 85 to 95°]", "Tc": "6 O at 1.91 Å [TcO₆ octahedron, angles 78 to 100°]", "O": "1 Co at 1.89 Å, 1 Tc at 1.91 Å (Co–O–Tc 101°) and 1 Ac at 2.53 Å"}, "shortest_distances_of_other_pairs_Å": {"Co–Tc": 2.93, "Co–Ac": 3.95, "Ac–Tc": 3.95}, "lowest_mixture_of_other_formulas": [{"formula": "Ac3Tc2O10", "space_group": "C2/m", "share_of_atoms": 0.37, "formation_energy_eV_per_atom": -2.85, "structure_is_by_analogy": true}, {"formula": "AcTc3O12", "space_group": "R3c", "share_of_atoms": 0.296, "formation_energy_eV_per_atom": -1.989, "structure_is_from": "Alexandria"}, {"formula": "Co3O4", "space_group": "Fd-3m", "share_of_atoms": 0.259, "formation_energy_eV_per_atom": -1.309, "structure_is_from": "the Materials Project"}, {"formula": "Ac3TcO8", "space_group": "Cmcm", "share_of_atoms": 0.074, "formation_energy_eV_per_atom": -3.021, "structure_is_by_analogy": true}], "energy_above_that_mixture_meV_per_atom": 55}, "notes_on_the_results": {"notes": ["Through its 6 O, Co shares edges with 3 Tc, and corners with 6 Ac. Through its 6 O, Ac shares corners with 6 Co and 6 Tc. Through its 6 O, Tc shares edges with 3 Co, and corners with 6 Ac.", "The formation energy is relative to Co's fitted energy, fcc Ac, hcp Tc and O₂'s fitted energy.", "Occupations of the d shells' natural orbitals, out of 1 for each spin, with U = 2.3 eV on Co: Co, 0.99, 0.97 × 2, 0.35, 0.33 in both spins.", "The crystal has moments on Tc, which has no U, and in our tests on such compounds the gap in r²SCAN+U was typically a third of HSE06's."]}, "run_times": {"relaxation_and_ground_state": ["The learned potential PET-OMat, first guess at the structure, which DFT may not use (9 atoms): 12 s on 4 vCPUs (AMD EPYC).", "r²SCAN+U single point, 26 runs: from 26 s (9 atoms, 5×5×5 k-mesh, light settings) to 17 min (9 atoms, 96 k-points, spin-polarised) on 4 vCPUs (Intel Xeon), summing to 66 min.", "r²SCAN+U single point, 5 runs (spin-polarised): from 29 s (18 atoms, 96 k-points, light settings) to 2.8 min (36 atoms, 48 k-points, light settings) on 16 vCPUs (Intel Xeon), summing to 7.2 min.", "r²SCAN+U search for the lowest filling of the orbitals, 2 runs (9 atoms, 3×3×3 k-mesh, spin-polarised, light settings): 3.0 to 5.7 min each on 4 vCPUs (Intel Xeon).", "r²SCAN+U relaxation (9 atoms, 6×6×6 k-mesh, spin-polarised, 6 steps): 49 s on 16 vCPUs (Intel Xeon).", "r²SCAN+U single point with band energies, 4 runs (18 atoms, spin-polarised): from 44 s (45 k-points, bands at 12 k-points) to 2.1 min (256 k-points, bands at 15 k-points) on 16 vCPUs, summing to 5.4 min.", "r²SCAN+U+SOC single point with band energies (18 atoms, 45 k-points, bands at 12 k-points): 2.8 min on 16 vCPUs (Intel Xeon).", "Together these used 9.3 vCPU-hours."]}}